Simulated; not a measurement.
{"material": "amorphous Hf₀.₆Pr₀.₄O₁.₃₁N₀.₃₃ on monolayer MoSe₂", "family": "amorphous insulators on monolayer channels", "design": {"channel": "MoSe2", "host": "Hf", "guest": "Pr", "share": 0.4, "nitrogen": 0.2}, "what": "one periodic stack of amorphous Hf₀.₆Pr₀.₄O₁.₃₁N₀.₃₃ and monolayer MoSe₂, with two interfaces", "formula": "Hf27Mo12Pr18H8N16O61Se24", "method": "A stack is periodic, with one perfect trigonal prismatic sheet of 12 formula units between the two faces of a film of the insulator. The film was melted and quenched alone by the learned potential PET-MAD, with every mass set to 25 u, and four hydrogens on each face, which extra anions balance (two H₂O in an oxide). Restraints kept it within 21 Å, the anions apart, and each hydrogen on an anion near its face. That potential, with D3's dispersion, laid the sheet on the film and set the stack's height. Then r²SCAN+rVV10 relaxed its atoms for up to about eight steps at Γ, and r²SCAN at one other k-point lined up the sheet and the film's middle by the potentials at their atoms. The insulator's edges are medians over 6 cells of the glass alone, which PET-MAD quenched and r²SCAN relaxed. They are from PBE0 with 1/ε∞ of exact exchange, in one snapshot of PET-MAD's zero-point and 300 K vibrations. The sheet is cut from the 2H crystal, as r²SCAN+rVV10 relaxes that. Its edges are the free sheet's in HSE06, each moved as spin–orbit coupling moves r²SCAN's. The code is our DFT code, but for the crystal, the spin–orbit shifts and the glass's ε∞, which are VASP's.", "check_against_measurements": {"summary": "This method failed its check, against 20 barriers for holes by photoemission on MoS₂ and WS₂ of one or more layers. A change of insulator was 1.31 eV off (root mean square), where 0.5 was allowed and predicting no change gives 1.28. The values were 1.0 eV off, and the worst, one each of TiO₂ and ZnO, 2.5 eV. Three changes of channel on silica were 0.95 eV off, against 0.57. Six conduction edges by internal photoemission were from 0.4 eV too low to 1.4 eV too high. These figures are from before hydrogen was tethered to the anions in the melt. The channel's gap, which the barrier for electrons subtracts, is unchecked, as are the density, the permittivity and the bonds.", "properties": {}}, "known_limit": "Where our DFT code holds a lanthanide's 4f shell in the core, it uses pslibrary's PAW files with an added f projector. That projector was set by agreement with VASP, so a repeat in VASP isn't wholly independent.", "caveats": ["The barriers rest on the dipoles of the film's faces, which the potential and the assumed amount of hydrogen set, and the standard errors leave that out. The potential feels no long-range field, and nothing keeps a film unpolarised. So a stack's barriers are for the film's middle, between faces whose own can differ by 2 eV. An insulator that is grown on a sheet may meet it quite differently, and its screening of the sheet's gap isn't included.", "A stack has a gap if r²SCAN gives it over 0.3 eV at its one k-point. The others are averaged in, and the mean is unsound if they are the majority.", "The learned potential treated Pr as La. DFT has Pr with its 4f shell in the core, so the edges leave out any 4f levels.", "By our own rule, a cell is partly crystallised if its cations' strongest Bragg peak is over half a perfect crystal's. Glassy ones have 0.15 to 0.4 of it, and some lie between.", "The hybrid's gaps of these glasses can miss those of real films by about 2 eV either way. Silica's is 9.9 eV against a measured 8.9 (Afanas'ev and Stesmans, 2000).", "The quick quench leaves defects in some films, such as molecules of water, or silicon with under four anions."], "this_stack": {"electron_barrier_ev": 3.004, "hole_barrier_ev": -0.417, "r2scan_gap_at_one_k_point_ev": 0.784}, "mean_of_all_stacks": {"electron_barrier_ev": 2.563, "hole_barrier_ev": 0.029, "percent_with_a_gap": 93.75}, "partly_crystallised": false, "strongest_bragg_peak_of_the_cations": 0.226, "closest_pair_across_without_hydrogen": {"atoms": "Se–O", "angstrom": 2.92}, "hydrogens_on_no_anion": 0, "oxygens_with_two_or_more_hydrogens": 0, "quench_ps": 13.8, "structure_from_learned_potential": {"lattice_angstrom": [[11.46, 0.0, 0.0], [-5.73, 9.924, 0.0], [0.0, 0.0, 26.222]], "sites_fractional": [["Mo", 0.1906, 0.6716, 0.0684], ["Se", 0.8571, 0.3404, 0.0061], ["Se", 0.8562, 0.3388, 0.132], ["Mo", 0.3549, 0.0048, 0.0684], ["Se", 0.0235, 0.6739, 0.0074], ["Se", 0.0245, 0.6712, 0.1327], ["Mo", 0.1904, 0.1717, 0.0691], ["Se", 0.86, 0.8388, 0.0083], ["Se", 0.8555, 0.8392, 0.1323], ["Mo", 0.3557, 0.5044, 0.068], ["Se", 0.0254, 0.1729, 0.0055], ["Se", 0.0227, 0.172, 0.1324], ["Mo", 0.5222, 0.8384, 0.0675], ["Se", 0.1891, 0.5044, 0.0051], ["Se", 0.1902, 0.5051, 0.1314], ["Mo", 0.5221, 0.3393, 0.0687], ["Se", 0.1884, 0.0048, 0.0056], ["Se", 0.1922, 0.0071, 0.1329], ["Mo", 0.6885, 0.6709, 0.0689], ["Se", 0.3554, 0.3373, 0.0052], ["Se", 0.3564, 0.3397, 0.1317], ["Mo", 0.8585, 0.0076, 0.0684], ["Se", 0.5229, 0.671, 0.0048], ["Se", 0.5214, 0.672, 0.1311], ["Mo", 0.6887, 0.1731, 0.0686], ["Se", 0.3559, 0.8384, 0.0044], ["Se", 0.3559, 0.8378, 0.1305], ["Mo", 0.8562, 0.5061, 0.0695], ["Se", 0.5208, 0.1719, 0.006], ["Se", 0.5218, 0.1723, 0.1313], ["Mo", 0.0268, 0.8403, 0.0705], ["Se", 0.6908, 0.5058, 0.0059], ["Se", 0.6886, 0.5056, 0.1323], ["Mo", 0.024, 0.3386, 0.0687], ["Se", 0.6906, 0.0078, 0.0057], ["Se", 0.6904, 0.0052, 0.1301], ["Hf", 0.7677, 0.6309, 0.4471], ["Pr", 0.0545, 0.9615, 0.6517], ["O", 0.2727, 0.0848, 0.463], ["Pr", 0.7818, 0.9791, 0.2693], ["Hf", 0.3426, 0.0478, 0.3879], ["Hf", 0.0173, 0.8942, 0.3555], ["O", 0.1946, 0.0716, 0.3419], ["O", 0.9194, 0.4431, 0.3229], ["O", 0.4436, 0.613, 0.7981], ["N", 0.4439, 0.9539, 0.423], ["O", 0.7686, 0.1334, 0.5876], ["N", 0.1971, 0.0615, 0.743], ["O", 0.1691, 0.7422, 0.654], ["O", 0.1844, 0.5063, 0.7125], ["O", 0.9363, 0.8258, 0.4267], ["Pr", 0.7022, 0.9919, 0.7382], ["Pr", 0.5448, 0.7224, 0.8704], ["O", 0.0162, 0.0674, 0.4074], ["O", 0.426, 0.0841, 0.6709], ["Pr", 0.056, 0.2646, 0.7194], ["O", 0.9868, 0.7837, 0.5983], ["Pr", 0.6438, 0.3947, 0.3536], ["N", 0.7668, 0.836, 0.816], ["O", 0.6174, 0.9815, 0.8359], ["O", 0.8783, 0.6397, 0.5127], ["Pr", 0.0713, 0.6467, 0.5686], ["Hf", 0.9189, 0.0901, 0.5656], ["O", 0.7466, 0.8768, 0.914], ["O", 0.1642, 0.5523, 0.4793], ["Hf", 0.4552, 0.1654, 0.594], ["Hf", 0.9414, 0.94, 0.7802], ["Hf", 0.0599, 0.5801, 0.6958], ["O", 0.5579, 0.2306, 0.516], ["Pr", 0.8834, 0.3859, 0.8727], ["O", 0.1889, 0.6189, 0.3821], ["O", 0.9535, 0.4031, 0.7775], ["Pr", 0.5755, 0.9057, 0.6085], ["Pr", 0.8693, 0.7606, 0.8894], ["O", 0.7454, 0.2076, 0.4009], ["Hf", 0.8601, 0.9559, 0.4579], ["O", 0.5575, 0.3372, 0.7188], ["O", 0.2743, 0.1445, 0.6285], ["O", 0.9083, 0.1942, 0.8936], ["O", 0.8669, 0.8972, 0.3206], ["O", 0.3928, 0.5786, 0.6037], ["O", 0.8668, 0.5448, 0.4078], ["N", 0.9447, 0.111, 0.802], ["O", 0.6106, 0.4111, 0.2757], ["Hf", 0.6944, 0.4381, 0.5442], ["Hf", 0.3573, 0.206, 0.7005], ["Hf", 0.8971, 0.274, 0.3473], ["Hf", 0.4257, 0.2952, 0.4771], ["O", 0.6625, 0.6212, 0.3808], ["Pr", 0.2078, 0.5609, 0.803], ["O", 0.358, 0.9766, 0.8158], ["O", 0.7426, 0.1267, 0.3082], ["O", 0.0211, 0.4606, 0.6287], ["O", 0.5219, 0.8321, 0.5297], ["Hf", 0.7722, 0.3283, 0.7423], ["O", 0.2922, 0.3884, 0.3659], ["N", 0.4235, 0.6739, 0.4281], ["O", 0.6982, 0.9387, 0.4142], ["Hf", 0.8242, 0.31, 0.6253], ["N", 0.5538, 0.981, 0.2343], ["O", 0.5015, 0.8409, 0.697], ["Hf", 0.2779, 0.7629, 0.4397], ["Hf", 0.5994, 0.0247, 0.3655], ["Hf", 0.592, 0.7502, 0.387], ["N", 0.8222, 0.2152, 0.6945], ["N", 0.6413, 0.5831, 0.8757], ["N", 0.7218, 0.7623, 0.486], ["Hf", 0.1332, 0.2103, 0.358], ["Hf", 0.0907, 0.253, 0.8539], ["Pr", 0.2446, 0.337, 0.5933], ["O", 0.0552, 0.2819, 0.5423], ["N", 0.8441, 0.492, 0.6914], ["O", 0.1963, 0.8094, 0.5042], ["N", 0.6065, 0.4703, 0.4789], ["Pr", 0.5903, 0.0463, 0.4951], ["Hf", 0.1109, 0.9105, 0.4757], ["O", 0.4783, 0.0815, 0.3334], ["O", 0.0462, 0.8931, 0.8313], ["Pr", 0.4944, 0.621, 0.5181], ["O", 0.7876, 0.8979, 0.5971], ["O", 0.6512, 0.2008, 0.8969], ["O", 0.4588, 0.2501, 0.4037], ["N", 0.4309, 0.2384, 0.827], ["O", 0.3205, 0.4006, 0.475], ["O", 0.7063, 0.3478, 0.8142], ["Hf", 0.793, 0.0153, 0.8611], ["O", 0.0008, 0.1981, 0.3073], ["O", 0.1897, 0.3491, 0.792], ["O", 0.8593, 0.4133, 0.5487], ["O", 0.3094, 0.3507, 0.686], ["O", 0.0367, 0.1507, 0.6299], ["N", 0.9862, 0.9689, 0.5207], ["Pr", 0.3314, 0.8967, 0.7229], ["Hf", 0.6769, 0.4891, 0.6632], ["N", 0.6864, 0.5813, 0.5918], ["O", 0.6068, 0.127, 0.7582], ["Pr", 0.4209, 0.5947, 0.6909], ["O", 0.5801, 0.8545, 0.327], ["O", 0.1162, 0.439, 0.8747], ["Hf", 0.0209, 0.619, 0.3606], ["O", 0.4639, 0.0062, 0.5732], ["O", 0.0018, 0.7422, 0.3153], ["Hf", 0.2378, 0.0596, 0.82], ["O", 0.0486, 0.3245, 0.4009], ["O", 0.1809, 0.1535, 0.8729], ["N", 0.1657, 0.8462, 0.403], ["O", 0.9724, 0.618, 0.8874], ["O", 0.8919, 0.9506, 0.7086], ["O", 0.4045, 0.2994, 0.5552], ["O", 0.1509, 0.7027, 0.7566], ["O", 0.8312, 0.095, 0.4946], ["Pr", 0.5668, 0.4768, 0.7914], ["Hf", 0.2579, 0.4886, 0.421], ["Pr", 0.9555, 0.3437, 0.4832], ["N", 0.6417, 0.3196, 0.6159], ["Hf", 0.549, 0.1409, 0.828], ["O", 0.6149, 0.5893, 0.7098], ["Hf", 0.8274, 0.7651, 0.5581], ["H", 0.4815, 0.904, 0.2135], ["H", 0.5073, 0.9925, 0.2655], ["H", 0.6078, 0.4323, 0.2405], ["H", 0.5816, 0.0658, 0.2134], ["H", 0.4179, 0.2769, 0.8604], ["H", 0.612, 0.5106, 0.9035], ["H", 0.0503, 0.6545, 0.9094], ["H", 0.6385, 0.142, 0.9251]]}, "structure_after_r2scan": {"lattice_angstrom": [[11.46, 0.0, 0.0], [-5.73, 9.924, 0.0], [0.0, 0.0, 26.222]], "sites_fractional": [["Mo", 0.2289, 0.7118, 0.0665], ["Se", 0.8948, 0.3801, 0.0034], ["Se", 0.8965, 0.3802, 0.1301], ["Mo", 0.3954, 0.0472, 0.0674], ["Se", 0.0638, 0.7152, 0.0044], ["Se", 0.0636, 0.7123, 0.1309], ["Mo", 0.2292, 0.2131, 0.0671], ["Se", 0.8998, 0.8804, 0.0045], ["Se", 0.8956, 0.8813, 0.1303], ["Mo", 0.395, 0.5459, 0.0673], ["Se", 0.0642, 0.2138, 0.0027], ["Se", 0.0621, 0.2136, 0.1299], ["Mo", 0.5633, 0.88, 0.0665], ["Se", 0.2299, 0.5463, 0.0029], ["Se", 0.2277, 0.5452, 0.1302], ["Mo", 0.5624, 0.3812, 0.0676], ["Se", 0.2294, 0.0465, 0.0037], ["Se", 0.2305, 0.048, 0.1314], ["Mo", 0.7291, 0.7135, 0.0668], ["Se", 0.3956, 0.3797, 0.0036], ["Se", 0.3952, 0.3798, 0.1309], ["Mo", 0.8966, 0.0479, 0.066], ["Se", 0.5608, 0.7116, 0.0035], ["Se", 0.5628, 0.7138, 0.1303], ["Mo", 0.7286, 0.2135, 0.0672], ["Se", 0.3961, 0.8806, 0.0031], ["Se", 0.3946, 0.878, 0.1288], ["Mo", 0.8963, 0.5475, 0.0671], ["Se", 0.5607, 0.2145, 0.0048], ["Se", 0.5626, 0.2141, 0.131], ["Mo", 0.065, 0.8809, 0.0683], ["Se", 0.7296, 0.5468, 0.0036], ["Se", 0.73, 0.548, 0.1306], ["Mo", 0.0626, 0.3796, 0.0661], ["Se", 0.7287, 0.0475, 0.0032], ["Se", 0.7307, 0.0466, 0.1299], ["Hf", 0.7671, 0.619, 0.4462], ["Pr", 0.033, 0.9584, 0.6508], ["O", 0.2563, 0.0682, 0.4644], ["Pr", 0.7493, 0.9419, 0.274], ["Hf", 0.3363, 0.0311, 0.3903], ["Hf", 0.0163, 0.88, 0.354], ["O", 0.1919, 0.0586, 0.3431], ["O", 0.9209, 0.4328, 0.3215], ["O", 0.4215, 0.6028, 0.7928], ["N", 0.4367, 0.9384, 0.4265], ["O", 0.7619, 0.1231, 0.5864], ["N", 0.1648, 0.0461, 0.7412], ["O", 0.1666, 0.7365, 0.6529], ["O", 0.1594, 0.4896, 0.7112], ["O", 0.9292, 0.8192, 0.424], ["Pr", 0.6853, 0.9842, 0.7425], ["Pr", 0.534, 0.7183, 0.8626], ["O", 0.0031, 0.0593, 0.4038], ["O", 0.4112, 0.0789, 0.6745], ["Pr", 0.0396, 0.2473, 0.7169], ["O", 0.9744, 0.7718, 0.6017], ["Pr", 0.6464, 0.3736, 0.3615], ["N", 0.7478, 0.8242, 0.8164], ["O", 0.6071, 0.9737, 0.8359], ["O", 0.9043, 0.6683, 0.508], ["Pr", 0.0563, 0.6332, 0.565], ["Hf", 0.9166, 0.0881, 0.5618], ["O", 0.7399, 0.8726, 0.9166], ["O", 0.1432, 0.5391, 0.4818], ["Hf", 0.4451, 0.1471, 0.5974], ["Hf", 0.9249, 0.9301, 0.7795], ["Hf", 0.0467, 0.5759, 0.693], ["O", 0.5349, 0.2004, 0.5172], ["Pr", 0.8663, 0.376, 0.8699], ["O", 0.1886, 0.6038, 0.3842], ["O", 0.9309, 0.3855, 0.7828], ["Pr", 0.5898, 0.8998, 0.614], ["Pr", 0.8438, 0.7472, 0.8877], ["O", 0.7409, 0.2089, 0.3998], ["Hf", 0.8564, 0.9502, 0.4556], ["O", 0.5417, 0.3325, 0.7159], ["O", 0.2611, 0.1332, 0.6276], ["O", 0.8938, 0.1883, 0.8956], ["O", 0.8686, 0.8809, 0.318], ["O", 0.3783, 0.5545, 0.6035], ["O", 0.8668, 0.531, 0.4077], ["N", 0.9284, 0.0983, 0.8043], ["O", 0.6038, 0.3787, 0.2807], ["Hf", 0.6638, 0.409, 0.5455], ["Hf", 0.338, 0.196, 0.7018], ["Hf", 0.897, 0.2637, 0.346], ["Hf", 0.414, 0.2744, 0.4778], ["O", 0.6574, 0.6054, 0.3821], ["Pr", 0.1894, 0.5449, 0.7995], ["O", 0.3421, 0.9731, 0.8133], ["O", 0.7386, 0.1075, 0.3113], ["O", 0.0015, 0.4557, 0.6272], ["O", 0.5303, 0.8164, 0.5378], ["Hf", 0.7594, 0.3234, 0.7421], ["O", 0.2886, 0.3718, 0.3755], ["N", 0.4137, 0.6542, 0.437], ["O", 0.688, 0.9346, 0.4189], ["Hf", 0.8114, 0.2955, 0.6237], ["N", 0.5279, 0.9577, 0.2394], ["O", 0.489, 0.829, 0.6989], ["Hf", 0.2702, 0.747, 0.443], ["Hf", 0.5957, 0.0113, 0.3693], ["Hf", 0.5882, 0.7329, 0.3994], ["N", 0.8086, 0.2079, 0.6944], ["N", 0.6184, 0.5704, 0.8732], ["N", 0.7082, 0.7492, 0.4777], ["Hf", 0.1314, 0.1989, 0.3578], ["Hf", 0.0781, 0.2482, 0.8534], ["Pr", 0.2383, 0.3228, 0.5886], ["O", 0.0454, 0.2782, 0.5399], ["N", 0.8313, 0.4941, 0.6959], ["O", 0.1995, 0.8036, 0.507], ["N", 0.604, 0.4502, 0.4761], ["Pr", 0.5796, 0.0199, 0.4996], ["Hf", 0.0962, 0.8859, 0.4761], ["O", 0.4681, 0.0587, 0.3354], ["O", 0.0278, 0.8859, 0.8338], ["Pr", 0.4941, 0.6001, 0.5222], ["O", 0.8002, 0.8957, 0.6], ["O", 0.6341, 0.1921, 0.8946], ["O", 0.4527, 0.2317, 0.406], ["N", 0.41, 0.2347, 0.8159], ["O", 0.3108, 0.3833, 0.4845], ["O", 0.6856, 0.3456, 0.8132], ["Hf", 0.782, 0.0099, 0.8632], ["O", 0.0084, 0.1994, 0.3061], ["O", 0.1735, 0.3353, 0.7909], ["O", 0.8409, 0.4067, 0.5454], ["O", 0.287, 0.3366, 0.6854], ["O", 0.0288, 0.1528, 0.6288], ["N", 0.976, 0.9612, 0.5192], ["Pr", 0.318, 0.8821, 0.7189], ["Hf", 0.6654, 0.4835, 0.6624], ["N", 0.6802, 0.5716, 0.5878], ["O", 0.5932, 0.1225, 0.7583], ["Pr", 0.3963, 0.5785, 0.6892], ["O", 0.5766, 0.8353, 0.3345], ["O", 0.1026, 0.4338, 0.875], ["Hf", 0.024, 0.6073, 0.3608], ["O", 0.4689, 0.9938, 0.5818], ["O", 0.0101, 0.7312, 0.3141], ["Hf", 0.2173, 0.0483, 0.8172], ["O", 0.0393, 0.3152, 0.4022], ["O", 0.1791, 0.1584, 0.8713], ["N", 0.1562, 0.8263, 0.4055], ["O", 0.9376, 0.5984, 0.8957], ["O", 0.8728, 0.9541, 0.7099], ["O", 0.4243, 0.3066, 0.5585], ["O", 0.1358, 0.6908, 0.7561], ["O", 0.8226, 0.0888, 0.4936], ["Pr", 0.5531, 0.4709, 0.7875], ["Hf", 0.2459, 0.4693, 0.4283], ["Pr", 0.9317, 0.3316, 0.4796], ["N", 0.632, 0.3054, 0.6185], ["Hf", 0.5317, 0.1422, 0.825], ["O", 0.5978, 0.5829, 0.7067], ["Hf", 0.8273, 0.7593, 0.5576], ["H", 0.4421, 0.8739, 0.2282], ["H", 0.5014, 0.9915, 0.2713], ["H", 0.6435, 0.4362, 0.2518], ["H", 0.546, 0.0296, 0.2129], ["H", 0.3752, 0.2617, 0.8471], ["H", 0.5883, 0.4946, 0.8996], ["H", 0.032, 0.6458, 0.9044], ["H", 0.6275, 0.1233, 0.9175]]}, "definitions": "The barrier for holes is the channel's valence edge less the insulator's, and that for electrons is the insulator's conduction edge less the channel's. By our own rule, the glass's valence edge passes over one filled level for every 20 anions, which in oxides usually puts it 0.2 to 0.7 eV under the highest, and with nitrogen can put it further. Its conduction edge passes over up to as many empty levels that are spread over fewer than ten atoms.", "run_times": ["r²SCAN and HSE06 on the channel in our DFT code, 2 runs (3 to 12 atoms): 10 to 58 s each on 16 vCPUs (AMD EPYC).", "melt, quench and vibrations of the glass with PET-MAD, 6 runs (100 atoms): 880 to 1,924 s each on 4 vCPUs (AMD EPYC, Intel Xeon).", "r²SCAN relaxation of the glass in our DFT code, 6 runs (100 atoms): 159 to 1,098 s each on 16 vCPUs (AMD EPYC).", "levels of the glass in our DFT code, once with HSE06 and twice with dielectric-dependent PBE0, 6 runs (100 atoms): 478 to 856 s each on 16 vCPUs (AMD EPYC, Intel Xeon).", "melt and quench of the film with PET-MAD, 16 runs (130 atoms): 857 to 2,210 s each on 4 vCPUs (AMD EPYC, Intel Xeon).", "relaxation of the sheet on the film with PET-MAD and D3, 16 runs (166 atoms): 291 to 896 s each on 4 vCPUs (AMD EPYC, Intel Xeon).", "r²SCAN+rVV10 relaxation of the stack in our DFT code, 16 runs (166 atoms): 149 to 264 s each on 16 vCPUs (AMD EPYC, Intel Xeon)."]}